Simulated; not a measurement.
{"formula": "Pd2CrSe6", "space_group": "C2/m", "property": "one free layer's structure and bands, and the energy to peel it off the crystal", "method": {"name": "r²SCAN+rVV10", "program": "dft", "known_error": "Layers with moments or a Hubbard U are all but untested against measurement, and in our tests of r²SCAN+rVV10 on others its exfoliation energies lay within the wide scatter of measurements for three crystals and 35% under the one measurement for a fourth, and of gapless layers only graphene has been compared, whose work function it put 0.3 eV too low."}, "notes": ["Energies are for each Å² that the layer has in the crystal.", "The layer's values leave out spin–orbit coupling.", "The free layer keeps the order of spins that it has within the crystal, and no other was tried.", "r²SCAN can give a metal moments that the real one lacks, so the layer's may be false, and so may the bands that it has with them.", "The shortest contact between the crystal's layers is Se–Se.", "The layer was relaxed with about 14 Å of vacuum between its images, keeping its symmetry, and wasn't tested for distortions or unstable vibrations. Its cell is converged to about 0.3% by its stress, with any steps made between relaxations in fixed cells.", "The space group and the ground state are the bulk crystal's, as are the sizes of the errors in the later notes, though their warnings about the method hold for the layer too.", "The remaining notes are on the crystal's structure and ground state.", "Without a U, r²SCAN+rVV10 can turn an insulating sulfide or selenide with moments into a metal, as r²SCAN did GaV₄S₈ in our tests, though most such metals had no gap in HSE06 either.", "r²SCAN+rVV10 can give a metal moments that are too large, or that the real one lacks, and can choose the wrong order."], "caution": "Some of these results are doubtful; see the notes after them.", "values": {"exfoliation_energy_meV_per_Å2": 23.7, "exfoliation_energy_meV_per_atom": 93, "exfoliation_energy_without_relaxing_the_layer_meV_per_Å2": 30.4, "exfoliation_energy_from_a_better_stacking_meV_per_Å2": 30.7, "layer_band_gap_eV": 0.0, "layer_states_at_fermi_level_per_eV_per_atom": 0.29, "layer_work_function_eV": 5.77, "layer_magnetic_order": "ferromagnetic", "layer_net_moment_μB_per_formula_unit": 2.69, "layer_thickness_between_outermost_nuclei_Å": 2.94, "layer_strain_when_freed_percent": {"least": -5.1, "greatest": -2.4}, "layer_spacing_in_the_crystal_Å": 5.49, "shortest_contact_between_layers_Å": 3.11}, "structure": {"free_layer": {"layer_group_in_its_standard_setting": "c2/m11", "cell": {"a": 3.569, "b": 9.314, "gamma": 101.05}, "columns": ["element", "x", "y", "height_Å", "moment_within_its_sphere_μB"], "atoms": [["Pd", 0.6645, 0.3289, -0.016, 0.03], ["Pd", 0.3355, 0.6711, 0.016, 0.03], ["Cr", 0.0, 0.0, 0.0, 2.77], ["Se", 0.4458, 0.8916, -1.472, -0.12], ["Se", 0.1109, 0.2219, -1.463, -0.06], ["Se", 0.7792, 0.5585, -1.385, 0.02], ["Se", 0.2208, 0.4415, 1.385, 0.02], ["Se", 0.8891, 0.7781, 1.463, -0.06], ["Se", 0.5542, 0.1084, 1.472, -0.12]], "relaxed_in": "r²SCAN+rVV10"}, "bulk_crystal": {"cell": {"a": 10.995, "b": 3.759, "c": 11.061, "beta": 122.23}, "sites": [["Pd", "4i", 0.3348, 0, 0.6694], ["Cr", "2a", 0, 0, 0], ["Se", "4i", 0.0996, 0, 0.4354], ["Se", "4i", 0.2395, 0, 0.2318], ["Se", "4i", 0.4278, 0, 0.0998]], "relaxed_in": "r²SCAN+rVV10", "starting_structure": "a calculated one from the Alexandria database"}}, "ground_state": {"method": "r²SCAN+rVV10", "program": "dft", "energy_above_hull_meV_per_atom": 44, "magnetic_order": "ferromagnetic", "kind_of_order_is_decided_in_this_method": false}, "notes_on_the_results": {"notes": ["By an estimate from runs of rigid layers, the crystal would gain 7.0 meV/Å² by sliding its layers to another stacking.", "The layer's energy falls unusually far as it relaxes. That may mean that its electrons have settled in another state than the crystal's, and then its values are false.", "The remaining notes are on the crystal's structure and ground state.", "The magnetic order is undecided, since the lowest states are too close to rank with confidence."]}, "run_times": {"this_property": ["r²SCAN+rVV10 single point, 47 runs (9 atoms, spin-polarised): from 26 s (96 k-points, cell with vacuum) to 2.8 min (1,080 k-points) on 16 vCPUs, summing to 60 min.", "r²SCAN+rVV10 relaxation in a fixed cell, 6 runs (9 atoms, 90 k-points, spin-polarised, cell with vacuum): from 27 s (4 steps) to 36 s (5 steps) on 16 vCPUs (AMD EPYC), summing to 3.1 min.", "r²SCAN+rVV10 single point with band energies (9 atoms, 96 k-points, bands at 114 k-points, spin-polarised, cell with vacuum): 53 s on 16 vCPUs (AMD EPYC).", "Together these used 17 vCPU-hours."]}}